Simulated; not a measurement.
{"formula": "YbAl3(BO3)4", "space_group": "R32", "property": "relaxed structure and formation energy", "method": {"name": "r²SCAN", "program": "dft", "known_error": "On oxides and halides in our tests, it missed measured formation enthalpies by 0.07 eV per atom and volumes by 1% on average."}, "notes": ["A learned potential took the relaxation's first steps, and DFT finished it. No distortion of lower symmetry was looked for, except any that an order of spins or orbitals brings, so the crystal may be unstable against one.", "The values with spin–orbit coupling rest on a further run, with no atom moved and the spins started along c. All the others leave it out.", "The hull is built from a list of measured and predicted phases of these elements, in the same method. Most of those were relaxed by a learned potential and then loosely by DFT, which in a few left the potential's cell as it was.", "A label such as B1 counts that element's sites, in the structure's order.", "The formation energy is relative to fcc Yb, fcc Al, α-rhombohedral B and O₂ molecules.", "Our list of phases has no other structure of this formula, so none was compared.", "r²SCAN binds trivalent Yb too weakly, by about 0.6 eV for each Yb atom beyond its usual error, and divalent YbCl₂ by 0.4, in our tests against measurement. It also puts Yb's filled 4f levels too high, which narrows the gap of a compound of divalent Yb or closes it.", "Beside the open 4f shell of trivalent Ce, Eu or Yb, the gap in r²SCAN usually opens at the 4f levels, and was 4 to 8 times too narrow in our tests on five oxides.", "r²SCAN can choose the wrong magnetic order, or give one to a crystal that really has none."], "caution": "Some of these results are doubtful; see the notes after them.", "structure": {"cell": {"a": 9.268, "c": 7.198}, "sites": [["Yb", "3a", 0, 0, 0], ["Al", "9d", 0.4443, 0, 0], ["B", "3b", 0, 0, 0.5], ["B", "9e", 0.5565, 0, 0.5], ["O", "9e", 0.1488, 0, 0.5], ["O", "9e", 0.4083, 0, 0.5], ["O", "18f", 0.033, 0.8168, 0.1866]], "relaxed_in": "r²SCAN", "before_relaxation": {"source": "a measured one from the Crystallography Open Database", "space_group": "R32", "cell": {"a": 9.251, "c": 7.189}, "sites": [["Yb", "3a", 0, 0, 0], ["Al", "9d", 0.4443, 0, 0], ["B", "3b", 0, 0, 0.5], ["B", "9e", 0.5566, 0, 0.5], ["O", "9e", 0.1496, 0, 0.5], ["O", "9e", 0.4086, 0, 0.5], ["O", "18f", 0.0335, 0.8173, 0.186]]}}, "values": {"formation_energy_eV_per_atom": -3.016, "energy_above_hull_meV_per_atom": 0, "cohesive_energy_eV_per_atom": 6.6, "band_gap_eV": 0.42, "gap_is_direct": true, "least_direct_gap_eV": 0.42, "density_g_per_cm3": 4.55, "volume_Å3_per_atom": 8.92, "magnetic_order": "ferromagnetic", "kind_of_order_is_decided_in_this_method": false, "net_moment_μB_per_formula_unit": 1.0, "formation_energy_with_spin_orbit_eV_per_atom": -3.022, "band_gap_with_spin_orbit_eV": 0.45, "dimensions_of_bonding": 3, "is_polar": false, "nearest_neighbours_Å": {"B–O": 1.37, "Al–O": 1.86, "Yb–O": 2.3}, "neighbours": {"Yb": "6 O at 2.30 Å [distorted YbO₆ trigonal prism; 6 more O at 3.05 Å]", "Al": "6 O (2 at 1.86, 2 at 1.91 and 2 at 1.92 Å) [AlO₆ octahedron, angles 78 to 99°]", "B1 and B2": "3 O at 1.37 to 1.38 Å", "O1 and O2": "1 B at 1.37 to 1.38 Å and 2 Al at 1.91 to 1.92 Å", "O3": "1 B at 1.37 Å, 1 Al at 1.86 Å (B–O–Al 133°) and 1 Yb at 2.30 Å"}, "shortest_distances_of_other_pairs_Å": {"Al–Al": 2.99, "Yb–Al": 3.63}, "lowest_mixture_of_other_formulas": [{"formula": "Al4B6O15", "space_group": "R3", "share_of_atoms": 0.469, "formation_energy_eV_per_atom": -2.88, "structure_is_from": "the Materials Project"}, {"formula": "Al8O5(BO4)(BO3)3", "space_group": "C2/m", "share_of_atoms": 0.281, "formation_energy_eV_per_atom": -3.087}, {"formula": "YbBO3", "space_group": "C2/c", "share_of_atoms": 0.25, "formation_energy_eV_per_atom": -3.151, "structure_is_by_analogy": true}], "energy_above_that_mixture_meV_per_atom": -10}, "measured": ["Measured at an unlisted temperature: a = 9.251 Å and c = 7.189 Å (Jiegon Huaxue 21, 402, 2002; COD 1532380). The relaxed volume is 0.5% larger. In the measured cell, the relaxed fractional coordinates put every atom within 0.01 Å of its measured place.", "Measured: density 4.574 g/cm³.", "Measured: volume 8.88 Å³/atom (diffraction)."], "notes_on_the_results": {"notes": ["Through its 6 O, Yb shares corners with 6 Al and 6 B. Through its 6 O, Al shares edges with 2 Al, and corners with 2 Yb and 6 B. Through its 3 O, B1 shares corners with 6 Al. Through its 3 O, B2 shares corners with 2 Yb and 4 Al.", "The relaxed crystal is itself among the listed phases, one from the Materials Project, and the Materials Project or the COD lists a sample in its space group.", "The magnetic order is undecided, since the lowest states are too close to rank with confidence.", "A distortion to a lower symmetry strains the crystal by up to 0.5% and shifts atoms by up to 0.05 Å, which is averaged out in the structure that is given. Before that averaging, Yb has 6 O (2 at 2.29, 2 at 2.30 and 2 at 2.32 Å).", "The band gap is direct, at the zone-boundary point k = (0.5, 0.5, 0). Both edges of the gap belong to the minority spin. Here k is in the reciprocal axes of the conventional cell.", "Spin–orbit coupling changes the gap by at most a third, and on average narrows the direct gaps by under a third of the least one, so the bands are taken not to be inverted by it."]}, "run_times": {"relaxation_and_ground_state": ["r²SCAN single point, 5 runs (20 atoms): from 16 s (100 k-points, light settings) to 44 s (128 k-points, spin-polarised, light settings) on 4 vCPUs (AMD EPYC), summing to 2.5 min.", "r²SCAN single point, 12 runs (spin-polarised): from 15 s (40 atoms, 50 k-points, light settings) to 2.8 min (40 atoms, 108 k-points) on 16 vCPUs (AMD EPYC), summing to 14 min.", "r²SCAN relaxation, 3 runs (spin-polarised): from 1.9 min (20 atoms, 208 k-points, 10 steps) to 7.3 min (20 atoms, 96 k-points, 16 steps) on 16 vCPUs (AMD EPYC), summing to 13 min.", "r²SCAN single point with band energies, 4 runs (20 atoms, spin-polarised): from 37 s (80 k-points, bands at 16 k-points) to 95 s (216 k-points, bands at 26 k-points) on 16 vCPUs (AMD EPYC), summing to 5.0 min.", "r²SCAN+SOC single point with band energies, 2 runs (20 atoms, 80 k-points): 10 min (bands at 16 k-points) and 18 min (with a search for the band edges over many further k-points) on 16 vCPUs (AMD EPYC).", "Together these used 16 vCPU-hours."]}}